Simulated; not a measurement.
{"formula": "Ba2Pd6AgGe", "space_group": "C2/m", "property": "electric field gradients and quadrupole couplings", "method": {"name": "r²SCAN", "program": "our DFT code", "known_error": "In our tests on 74 crystals, 83 quadrupole couplings of various elements lay typically 10% from the measured ones, and within 25% four times in five, though small ones can be far off."}, "notes": ["The gradients are for atoms at rest. Vzz is the tensor's principal value of largest size. A coupling is the size of eQVzz/h, for the isotope's tabulated quadrupole moment Q (Stone, IAEA, INDC(NDS)-0833, 2021). A site's number counts its element's sites in the structure's order."], "caution": "Some of these results are doubtful; see the notes after them.", "structure": {"cell": {"a": 12.175, "b": 5.574, "c": 8.663, "beta": 130.9}, "sites": [["Ba", "4i", 0.262, 0, 0.8045], ["Pd", "4i", 0.2515, 0, 0.4027], ["Pd", "8j", 0.0145, 0.2454, 0.2843], ["Ag", "2a", 0, 0, 0], ["Ge", "2d", 0, 0.5, 0.5]], "relaxed_in": "r²SCAN", "starting_structure": "a calculated one from the Alexandria database"}, "values": {"sites": {"Ba": {"Vzz_1e21_V_per_m2": 1.36, "asymmetry": 0.32, "Vzz_axis": "at 30° to its shortest bond (to Pd)", "isotope": "137Ba", "quadrupole_coupling_size_MHz": 7.77, "highest_NQR_line_MHz": 3.95}, "Pd1": {"Vzz_1e21_V_per_m2": -8.23, "asymmetry": 0.77, "isotope": "105Pd", "quadrupole_coupling_size_MHz": 131, "highest_NQR_line_MHz": 36.1}, "Pd2": {"Vzz_1e21_V_per_m2": -10.1, "asymmetry": 0.34, "isotope": "105Pd", "quadrupole_coupling_size_MHz": 161, "highest_NQR_line_MHz": 47.1}, "Ag": {"Vzz_1e21_V_per_m2": -14.7, "asymmetry": 0.29}, "Ge": {"Vzz_1e21_V_per_m2": -13.0, "asymmetry": 0.27, "isotope": "73Ge", "quadrupole_coupling_size_MHz": 61.5, "highest_NQR_line_MHz": 10.2}}}, "ground_state": {"method": "r²SCAN", "program": "our DFT code", "energy_above_hull_meV_per_atom": 54, "magnetic_order": "none"}, "notes_on_the_results": {"notes": ["The gradient at Pd1 and Pd2 is what is left of large parts that cancel. In our repeats of gradients over 0.3 × 10²¹ V/m² that passed our other checks, our DFT code's and VASP's sizes differed by over a quarter at 3 of 36 sites of Pd and 12 of 55 of Pt.", "At Pd1, Pd2, Ag and Ge, a coarser mesh of k-points may change the gradient by up to a quarter, or by 0.04 × 10²¹ V/m² where it is small."]}, "run_times": {"this_property": ["Our DFT code, r²SCAN single point with electric field gradients, 2 runs (10 atoms): 19 s (864 k-points) and 43 s (2,025 k-points) on 16 vCPUs (AMD EPYC)."]}}